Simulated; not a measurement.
{"formula": "CoPt2Cu", "space_group": "Cmmm", "property": "relaxed structure and formation energy", "method": {"name": "r²SCAN", "program": "our DFT code", "known_error": "On magnetic metals in our tests, it missed measured formation enthalpies by 0.08 eV per atom and volumes by 2% on average. Its competing phases and elements may have used any of our builds. Put on one zero, their energies agreed within 0.13 meV per atom in nine of ten, but about one magnetic run in fifty ended in another state."}, "notes": ["A learned potential took the relaxation's first steps, and DFT finished it. No distortion of lower symmetry was looked for, except any that an order of spins or orbitals brings, so the crystal may be unstable against one.", "The values with spin–orbit coupling rest on a further run, with no atom moved and the spins started along c. All the others leave it out. In our tests on six compounds, our DFT code and VASP differed by 0.01 eV per atom on average in the coupling's effect on the formation energy.", "The hull is built from a list of measured and predicted phases of these elements, in the same method. Most of those were relaxed by a learned potential and then loosely by DFT, which in a few left the potential's cell as it was.", "In our tests the cohesive energies of 22 transition metals missed by 0.4 eV per atom on average, and a compound carries its elements' errors in proportion.", "The states at the Fermi level are averaged over about 0.1 eV.", "The formation energy is relative to ferromagnetic fcc Co (lower in r²SCAN than its usual form), fcc Pt and fcc Cu.", "r²SCAN puts the magnetic metals Cr, Fe and Co too low in energy beside many of their compounds, so one that has been made can seem unstable, most of all where that element is among its competing phases. In our tests, the formation energies of CoSb, Co₂P, Zr₂Co, HfCo₂, FeGe, FeSi and Cr₃Si lay about 0.1 to 0.2 eV per atom above measured ones, but those of Pt's alloys with Cr or Fe (CrPt₃, FePt, FePt₃ and Fe₃Pt) lay about as far below.", "r²SCAN can give a metal moments that are too large, or that the real one lacks, and can choose the wrong order."], "structure": {"cell": {"a": 5.46, "b": 7.239, "c": 2.728}, "sites": [["Co", "2a", 0, 0, 0], ["Pt", "4f", 0.25, 0.25, 0.5], ["Cu", "2b", 0.5, 0, 0]], "relaxed_in": "r²SCAN", "before_relaxation": {"source": "a calculated one from the Alexandria database", "space_group": "Cmmm", "cell": {"a": 5.514, "b": 7.321, "c": 2.731}, "sites": [["Co", "2a", 0, 0, 0], ["Pt", "4f", 0.25, 0.25, 0.5], ["Cu", "2b", 0.5, 0, 0]]}}, "values": {"formation_energy_eV_per_atom": -0.138, "energy_above_hull_meV_per_atom": 32, "cohesive_energy_eV_per_atom": 5.13, "band_gap_eV": 0.0, "states_at_fermi_level_per_eV_per_atom": 0.59, "unenhanced_sommerfeld_coefficient_mJ_per_K2_per_mol_of_atoms": 1.39, "density_g_per_cm3": 15.79, "volume_Å3_per_atom": 13.48, "magnetic_order": "antiferromagnetic", "kind_of_order_is_decided_in_this_method": true, "net_moment_μB_per_formula_unit": 0.0, "formation_energy_with_spin_orbit_eV_per_atom": -0.123, "band_gap_with_spin_orbit_eV": 0.0, "states_at_fermi_level_with_spin_orbit_per_eV_per_atom": 0.61, "dimensions_of_bonding": 3, "is_polar": false, "nearest_neighbours_Å": {"Co–Pt": 2.65, "Pt–Cu": 2.65}, "neighbours": {"Co": "8 Pt at 2.65 Å, 2 Co at 2.73 Å and 2 Cu at 2.73 Å [cuboctahedron]", "Pt": "4 Co at 2.65 Å, 4 Cu at 2.65 Å and 4 Pt at 2.73 Å [cuboctahedron]", "Cu": "8 Pt at 2.65 Å, 2 Cu at 2.73 Å and 2 Co at 2.73 Å [cuboctahedron]"}, "lowest_mixture_of_other_formulas": [{"formula": "PtCu", "space_group": "R-3m", "share_of_atoms": 0.5, "formation_energy_eV_per_atom": -0.184, "structure_is_from": "the Materials Project"}, {"formula": "CoPt2", "space_group": "I4/mmm", "share_of_atoms": 0.3, "formation_energy_eV_per_atom": -0.152, "structure_is_from": "Alexandria"}, {"formula": "Co3Pt", "space_group": "P6_3/mmc", "share_of_atoms": 0.2, "formation_energy_eV_per_atom": -0.117, "structure_is_from": "the Materials Project"}], "energy_above_that_mixture_meV_per_atom": 23}, "notes_on_the_results": {"notes": ["The crystal lies 32 meV per atom above another structure of this formula, one from Alexandria in space group P4/mmm. That structure has a formation energy of −0.170 eV per atom and 13.4 Å³ per atom, and is listed with 4 atoms in its primitive cell. On its own mesh of k-points, that structure's gap is zero in r²SCAN."]}, "run_times": {"relaxation_and_ground_state": ["The learned potential PET-OMat, first guess at the structure, which DFT may not use (4 atoms): 9 s on 4 vCPUs (AMD EPYC).", "Our DFT code, r²SCAN single point, 11 runs: from 12 s (4 atoms, 225 k-points, spin-polarised) to 41 s (8 atoms, 432 k-points, spin-polarised, light settings) on 4 vCPUs (Intel Xeon), summing to 4.2 min.", "Our DFT code, r²SCAN single point, 6 runs (spin-polarised): from 16 s (8 atoms, 780 k-points) to 37 s (16 atoms, 250 k-points, light settings) on 16 vCPUs (Intel Xeon), summing to 2.6 min.", "Our DFT code, r²SCAN relaxation, 5 runs (spin-polarised): from 12 s (4 atoms, 704 k-points, 5 steps) to 49 s (4 atoms, 3,744 k-points, 5 steps) on 16 vCPUs (Intel Xeon), summing to 2.3 min.", "Our DFT code, r²SCAN single point with band energies (8 atoms, 780 k-points, bands at 355 k-points, spin-polarised): 34 s on 16 vCPUs (Intel Xeon).", "Our DFT code, r²SCAN single point with density of states (8 atoms, 220 k-points, 1,760-point k-mesh for the density of states, spin-polarised): 24 s on 16 vCPUs (Intel Xeon).", "Our DFT code, r²SCAN+SOC single point with density of states (8 atoms, 220 k-points, 1,760-point k-mesh for the density of states): 37 s on 16 vCPUs (Intel Xeon).", "Together these used 2.0 vCPU-hours."]}}